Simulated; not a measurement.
{"step": "C2H5* → C2H4* + H*", "face": "TiN(100)", "about": "Part of a network of reactions for the thermal atomic layer deposition of TiN on itself. The slab was cut from the crystal at rev-vdW-DF2's lattice (a = 4.230 Å), and is 6.4 Å thick, with its lowest 50% of atoms held and N and Ti outermost. In rev-vdW-DF2 it had the lowest surface energy of 6 endings with the film's own formula, of 6 low-index faces that aren't polar, each in its smallest cell. In rev-vdW-DF2's tests of this slab with Cl, CO and an adatom, a finer k-mesh than the energies' moved an energy of adsorption by up to 0.03 eV (1.4%), a wider cell (where the site was the same) by 0.010 eV (0.5%), and more held layers by 0.12 eV (6.2%), where the percentages are of those energies' mean size. Its low work function can bring the program's warning of density in the vacuum, but 7.5 Å more vacuum moved the energies of NH₃, NH₂ and Br by under 0.001 eV (0.1% of their binding). Vibrations are taken on a rigid slab, so by the reduced mass the stretch of a bond to one of its N, other than H's, can be a quarter or more too low.", "method": "Plane-wave PAW DFT in our DFT code. rev-vdW-DF2 made the structures and vibrations, from starts that learned potentials proposed, and r²SCAN+rVV10, optB88-vdW and RPBE are single points on those structures. optB88-vdW is close kin to rev-vdW-DF2, so their agreement shows little, and RPBE has no dispersion, so it binds large fragments too weakly. A star marks what is adsorbed. Each fragment is alone in its cell on a clean face, where a film that grows is crowded and rough. Energies are electronic, with no zero-point energy unless they say so. The slab is Ti48N48, with its lowest 48 atoms held, in a cell of 1.07 nm² by 22.5 Å, with a dipole correction. Its k-mesh is 2×2 shifted for structures and 3×3 for energies, which are extrapolated from a Gaussian smearing of 0.2 eV. Each energy had a search for lower electronic states. rev-vdW-DF2's also tested for a magnet, and the other methods have spin only where it found one. Wavenumbers are with the slab held still, so by the reduced mass the stretch of a bond to one of its atoms is too low, by up to about half where that atom is much the lighter. Reactants and products are each at their lowest found, and apart, from runs that aren't among those timed here. Atoms count as bonded within 1.22 times the sum of their covalent radii plus 0.1 Å, and hollows of different stacking aren't told apart.", "search": "The learned potential PET-MAD began 18 scans and 40 guesses with the bonds half made, and refined the lowest, which it also tried at 24 other places. Another learned potential climbed from 32 copies of the lowest tops. DFT tried 2 of the lowest paths, and a lower one may exist. Moves between sites and conformers are taken to be faster than the step. One calculator jumped between all these structures, which is the likely cause of any warning on its trajectory's energy.", "known_errors": ["Against 15 barriers of small molecules on Ru, Rh, Ir and NiAl, derived from measurements (three are those of functionals that match molecular beams, one of them RPBE), the mean absolute error was 0.41 eV (46% of the mean size) in rev-vdW-DF2, 0.50 (55%) in r²SCAN+rVV10, 0.35 (39%) in optB88-vdW and 0.16 (18%) in RPBE. On average rev-vdW-DF2 put the 7 from the gas 0.56 eV (77%) too low, the 5 splittings on the surface 0.29 eV (31%) too low and the 3 recombinations 0.28 eV (22%) too high. In rev-vdW-DF2, 29 differences between them of over 0.2 eV (0.87 on average) were 58% off, and 86% had the right sign. So rev-vdW-DF2 missed our pass mark (0.2 eV and 25%, with differences under 50% off and 85% right in sign). RPBE met it. Trends between faces are barely tested. No measured case had a halogen, a precursor or a large ligand, or was on Mo or a silicide.", "A random 162 steps were searched again on PET-MAD alone, about three times as hard and from another seed. In rev-vdW-DF2 its top was over 0.1 eV lower (about 14% of a typical barrier) in 24, and that much higher in 11. Only 10 of the lower ones were converged saddles that lead to the products, and those were at most 0.5 eV lower.", "As a test of the program alone, VASP made r²SCAN+rVV10 single points on the same structures for 1099 steps of smaller fragments without spin. Its barriers differed from our DFT code's by a mean 0.004 eV (0.6% of their mean size), and by at most 0.03."], "outcome": "The top is a saddle that was converged on DFT's forces, with a negative curvature along its mode. DFT relaxations from its two sides gave the structures before and after it. Those could stop at 0.05 eV/Å, so either may be a shelf and no true minimum.", "top_above_the_reactants_eV": {"rev-vdW-DF2": 1.22, "r²SCAN+rVV10": 1.35, "optB88-vdW": 1.21, "RPBE": 1.31, "range": "0.14 eV, 11% of their mean size (0.14 eV without RPBE)"}, "reaction_energy_eV": {"rev-vdW-DF2": 0.9, "r²SCAN+rVV10": 0.98, "optB88-vdW": 0.86, "RPBE": 0.99, "range": "0.13 eV, 14% of their mean size (0.12 eV without RPBE)", "signs": "agree"}, "rates": {"about": "By transition-state theory, at kT/h over the highest in free energy of the top and the two sides, with no tunnelling, diffusion or count of equivalent paths. Where two fragments meet, a constant is per site, and is to be multiplied by both coverages. The adsorbate's atoms vibrate harmonically on a rigid slab, with imaginary modes and those under 50 cm⁻¹ raised to that, which understates the entropy of what is loosely bound.", "°C": [200, 300, 400], "forward": {"rev-vdW-DF2_zero_point_change_to_the_top_eV": -0.14, "rev-vdW-DF2_prefactor_over_the_top_at_300_°C_per_s": "9.1e+12", "log10_rate_constant_per_s": {"rev-vdW-DF2": [1.5, 3.5, 5.0], "r²SCAN+rVV10": [0.1, 2.4, 4.0], "optB88-vdW": [1.5, 3.6, 5.0], "RPBE": [0.4, 2.7, 4.3], "range": [1.4, 1.2, 1.0], "range_without_RPBE": [1.4, 1.2, 1.0]}}, "backward": {"rev-vdW-DF2_zero_point_change_to_the_top_eV": -0.02, "rev-vdW-DF2_prefactor_over_the_top_at_300_°C_per_s": "2.0e+12", "log10_rate_constant_per_s": {"rev-vdW-DF2": [9.2, 9.7, 10.1], "r²SCAN+rVV10": [8.7, 9.3, 9.8], "optB88-vdW": [8.8, 9.4, 9.9], "RPBE": [9.2, 9.7, 10.1], "range": [0.5, 0.4, 0.3], "range_without_RPBE": [0.5, 0.4, 0.3]}}}, "in_rev-vdW-DF2": {"apart": {"C2H5*": "C to 1 Ti", "C2H4*": "no bond to the slab", "H*": "H to 1 Ti"}, "along_the_path": {"before": {"eV_against_the_top_on_the_structures_mesh": -1.2, "parting_C4–H5_Å": 1.11, "bonded": "C to 1 Ti"}, "top": {"eV_against_the_top_on_the_structures_mesh": 0.0, "parting_C4–H5_Å": 1.85, "bonded": "C to 1 Ti; H to 1 Ti"}, "after": {"eV_against_the_top_on_the_structures_mesh": -0.4, "parting_C4–H5_Å": 3.07, "bonded": "H to 1 Ti"}}, "at_the_top": {"bonds_to_the_slab_Å": {"C1–Ti(s)": [2.55], "H5–Ti(s)": [1.83]}, "own_bonds_Å": {"C1–H2": 1.09, "C1–H3": 1.09, "C1–C4": 1.37, "C4–H6": 1.09, "C4–H7": 1.09}, "bader_charge_e": -0.51, "bader_charges_e": {"C1": -0.21, "H2": 0.01, "H3": 0.01, "C4": 0.0, "H5": -0.39, "H6": 0.03, "H7": 0.04}, "work_function_eV": {"clean": 3.17, "with_it": 3.43}, "d_band_centre_of_the_bonded_atoms_when_clean_eV": 0.79, "largest_move_of_a_slab_atom_Å": 0.15, "wavenumbers_cm-1": "504i 66 93 131 247 318 352 654 728 806 904 967 1199 1234 1410 1410 1541 3025 3060 3107 3145", "structure_Å": "C1 0.00 0.00 2.50; H2 -0.95 -0.54 2.54; H3 -0.05 1.08 2.36; C4 1.15 -0.58 2.97; H5 2.29 -1.44 1.81; H6 2.03 0.03 3.20; H7 1.13 -1.56 3.44; Ti(s) 0.00 0.10 -0.05; Ti(s) 2.49 -1.56 0.00"}}, "run_times": ["a search for a fragment's poses with the learned potential PET-MAD (103 atoms): 303 s on 16 vCPUs (Intel Xeon).", "a search for a step's saddles with the learned potential PET-MAD (103 atoms): 981 s on 16 vCPUs (AMD EPYC).", "rev-vdW-DF2 search for a saddle and its ends in our DFT code, with the learned potential PET-MAD choosing the steps (103 atoms): 645 s on 16 vCPUs (AMD EPYC).", "rev-vdW-DF2 relaxation of a slab in our DFT code (96 atoms): 72 s on 16 vCPUs (Intel Xeon).", "rev-vdW-DF2 single point on a slab in our DFT code, with a search for lower electronic states, 3 runs (96 to 103 atoms): 50 to 421 s each on 16 vCPUs (AMD EPYC, Intel Xeon).", "r²SCAN+rVV10 single point on a slab in our DFT code, with a search for lower electronic states, 2 runs (96 to 103 atoms): 121 to 131 s each on 16 vCPUs (AMD EPYC).", "optB88-vdW single point on a slab in our DFT code, with a search for lower electronic states, 2 runs (96 to 103 atoms): 81 to 105 s each on 16 vCPUs (Intel Xeon).", "RPBE single point on a slab in our DFT code, with a search for lower electronic states, 2 runs (96 to 103 atoms): 47 to 65 s each on 16 vCPUs (Intel Xeon).", "searches for saddles and their ends with a learned potential, and not DFT (103 atoms): 27 s on one shared H100.", "rev-vdW-DF2 force constants of an adsorbate by finite differences in our DFT code, 2 runs (103 atoms): 465 to 546 s each on 16 vCPUs (Intel Xeon)."]}